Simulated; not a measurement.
{"formula": "La2NiPd", "space_group": "P2_1/m", "property": "plasma frequency and Fermi velocity", "method": {"name": "r²SCAN", "program": "The DFT code and BoltzTraP2 26.3.1", "known_error": "In our tests on 28 metals, its plasma frequencies missed the measured ones by 13% in the median and were mostly too high, most of all in the magnets Fe and FeSn, at 1.7 and 2.6 times the measured."}, "notes": ["BoltzTraP2 interpolated the bands from 16653 irreducible k-points. The sums over the Fermi surface are at 300 K, without spin–orbit coupling. The plasma frequency is Drude's, unscreened. All electrons are taken to have one mean free path λ, which isn't calculated. Correlations that make electrons heavier are left out."], "structure": {"cell": {"a": 5.87, "b": 4.472, "c": 7.857, "beta": 110.12}, "sites": [["La", "2e", 0.2271, 0.25, 0.4384], ["La", "2e", 0.2352, 0.25, 0.9278], ["Ni", "2e", 0.6633, 0.25, 0.2917], ["Pd", "2e", 0.6688, 0.25, 0.7902]], "relaxed_in": "r²SCAN", "starting_structure": "a calculated one from the Alexandria database"}, "values": {"plasma_frequency_eV": 4.3, "rms_fermi_velocity_1e5_m_per_s": 4.8, "resistivity_times_mean_free_path_1e-16_ohm_m2": 13.4, "lowest_plasma_frequency_eV": 3.7, "highest_plasma_frequency_eV": 5.02, "resistivity_times_mean_free_path_along_best_axis_1e-16_ohm_m2": 9.86, "resistivity_times_mean_free_path_along_worst_axis_1e-16_ohm_m2": 17.5}, "ground_state": {"method": "r²SCAN", "program": "dft", "energy_above_hull_meV_per_atom": 16, "magnetic_order": "none"}, "notes_on_the_results": {"notes": ["The plasma frequency is 5.02 eV along b, 4.08 along c and 3.70 normal to the bc plane, with a root mean square of 4.30. On their own k-mesh, these sums have 0.75 states per eV and atom at the Fermi level.", "The resistivity times λ is 9.86 × 10⁻¹⁶ Ω m² along b, 15.2 at 3° from c and 17.5 at 3° from the normal to the bc plane, with a harmonic mean of 13.4."]}, "run_times": {"this_property": ["r²SCAN single point with band energies, 28 runs (8 atoms, 240 k-points): from 11 s (bands at 300 k-points) to 44 s (bands at 1,281 k-points) on 16 vCPUs (AMD EPYC), summing to 13 min.", "BoltzTraP2, band interpolation and Boltzmann transport, 4 runs (8 atoms, 5 bands): from 3 s (118 irreducible k-points) to 24 s (2,134 irreducible k-points) on 4 vCPUs (AMD EPYC), summing to 37 s.", "BoltzTraP2, band interpolation and Boltzmann transport, 2 runs (8 atoms, 5 bands): 97 s (5,945 irreducible k-points) and 16 min (16,653 irreducible k-points) on 32 vCPUs.", "Together these used 13 vCPU-hours."]}}